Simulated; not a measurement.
{"fragment": "Hf(NH)I", "formula": "HfHNI", "face": "HfN(100)", "about": "Part of a network of reactions for the thermal atomic layer deposition of HfN on itself. The slab was cut from the crystal at rev-vdW-DF2's lattice (a = 4.529 Å), and is 6.9 Å thick, with its lowest 50% of atoms held and Hf and N outermost. In rev-vdW-DF2 it had the lowest surface energy of 6 endings with the film's own formula, of 6 low-index faces that aren't polar, each in its smallest cell. In rev-vdW-DF2's tests of this slab with Cl, CO and an adatom, a finer k-mesh than the energies' moved an energy of adsorption by up to 0.02 eV (1.1%), a wider cell (where the site was the same) by 0.01 eV (0.6%), and more held layers by 0.07 eV (3.0%), where the percentages are of those energies' mean size. Its low work function can bring the program's warning of density in the vacuum, but 7.5 Å more vacuum moved the energies of NH₃, NH₂ and Br by at most 0.001 eV (0.1% of their binding). Vibrations are taken on a rigid slab, so by the reduced mass the stretch of a bond to one of its N, other than H's, can be a quarter or more too low.", "method": "Plane-wave PAW DFT. rev-vdW-DF2 made the structures and vibrations, from starts that learned potentials proposed, and r²SCAN+rVV10, optB88-vdW and RPBE are single points on those structures. optB88-vdW is close kin to rev-vdW-DF2, so their agreement shows little, and RPBE has no dispersion, so it binds large fragments too weakly. A star marks what is adsorbed. Each fragment is alone in its cell on a clean face, where a film that grows is crowded and rough. Energies are electronic, with no zero-point energy unless they say so. The slab is Hf40N40, with its lowest 40 atoms held, in a cell of 1.03 nm² by 22.5 Å, with a dipole correction. Its k-mesh is 2×2 shifted for structures and 3×3 for energies, which are extrapolated from a Gaussian smearing of 0.2 eV. Each energy had a search for lower electronic states. rev-vdW-DF2's also tested for a magnet, and the other methods have spin only where it found one. Free molecules and solids were relaxed in rev-vdW-DF2 too, in cells and meshes of their own, and each method has one cutoff for them and the slab. Atoms count as bonded within 1.22 times the sum of their covalent radii plus 0.1 Å, and hollows of different stacking aren't told apart. Wavenumbers are with the slab held still, so by the reduced mass the stretch of a bond to one of its atoms is too low, by up to about half where that atom is much the lighter.", "search": "The learned potential PET-MAD relaxed 112 starts, which were made by docking it at random sites. It then tried 64 changes to the lowest. Another learned potential relaxed 144 more starts. DFT relaxed 2 of the proposed structures.", "known_errors": ["Against 9 binding energies of H, O and small molecules on Ru, Rh and Ir, derived from measurements, the mean absolute error was 0.33 eV (29% of the mean size) in rev-vdW-DF2, 0.49 (43%) in r²SCAN+rVV10, 0.33 (29%) in optB88-vdW and 0.29 (25%) in RPBE. In rev-vdW-DF2, all of them were too strong. RPBE's error is mostly that of NH₃ and two alkanes, which it binds too weakly or not at all. In rev-vdW-DF2, 7 differences between them of over 0.2 eV (0.61 on average) were 25% off, and 100% had the right sign. So rev-vdW-DF2 missed our pass mark (0.2 eV and 25%, with differences under 50% off and 85% right in sign). Trends between faces are barely tested. No measured case had a halogen, a precursor or a large ligand, or was on Mo or a compound.", "In all 26 whole reactions that were checked against tabulated enthalpies (of metal halides, carbonyls and RuO₄), all four methods put the way from the gaseous precursor to the film too far uphill, by a mean 1.6 to 1.9 eV a molecule (47% to 57% of the mean size). Their spread doesn't show this error, and how it's shared among the steps is unknown.", "A random 75 early fragments were searched again, about three times as hard and from another seed. In rev-vdW-DF2 that found a state over 0.1 eV lower (3% of a mean formation energy) in 6 of them, by at most 0.8 eV. The larger ones among them had had about 50 to 65 starts on PET-MAD, where later ones have 112."], "formation_energy_eV": {"reaction": "Hf(solid) + HI(g) + NH3(g) → Hf(NH)I* + 1.5 H2(g)", "rev-vdW-DF2": -3.33, "r²SCAN+rVV10": -3.78, "optB88-vdW": -3.64, "RPBE": -2.45, "range": "1.33 eV, 40% of their mean size (0.45 eV without RPBE)", "signs": "agree"}, "in_rev-vdW-DF2": {"bonded": "Hf to 4 Hf and 1 N; I to 1 Hf; N to 1 Hf", "bonds_to_the_slab_Å": {"Hf1–N(s)": [2.07], "Hf1–Hf(s)": [3.05, 3.16, 3.16, 3.19], "I2–Hf(s)": [3.09], "N3–Hf(s)": [2.13]}, "own_bonds_Å": {"Hf1–I2": 2.88, "Hf1–N3": 1.98, "N3–H4": 1.02}, "bader_charge_e": -0.57, "bader_charges_e": {"Hf1": 1.22, "I2": -0.67, "N3": -1.47, "H4": 0.35}, "work_function_eV": {"clean": 2.87, "with_it": 3.44}, "d_band_centre_of_the_bonded_atoms_when_clean_eV": 1.44, "largest_move_of_a_slab_atom_Å": 0.24, "wavenumbers_cm-1": "30 58 70 79 133 163 179 387 423 560 640 3443", "poses_and_their_eV_above_it_on_the_structures_mesh": [["Hf to 4 Hf and 1 N; I to 1 Hf; N to 1 Hf", 0.0], ["Hf to 4 Hf and 1 N; I to 1 Hf; N to 1 Hf", 0.56]], "structure_Å": "Hf1 0.00 0.00 2.08; I2 2.44 -1.21 3.01; N3 -1.77 0.88 2.19; H4 -2.43 1.18 2.90; Hf(s) 1.09 2.07 -0.04; Hf(s) 2.13 -1.06 -0.06; Hf(s) -2.06 1.03 0.09; Hf(s) -1.00 -2.11 -0.04; N(s) 0.02 -0.01 0.00"}, "run_times": ["a search for a fragment's poses with the learned potential PET-MAD (84 atoms): 367 s on 16 vCPUs (AMD EPYC).", "relaxations with a learned potential, and not DFT (84 atoms): 30 s on one shared H100.", "rev-vdW-DF2 relaxation of a slab, 3 runs (80 to 84 atoms): 41 to 244 s each on 16 vCPUs (AMD EPYC).", "rev-vdW-DF2 single point on a slab, with a search for lower electronic states, 3 runs (80 to 84 atoms): 29 to 457 s each on 16 vCPUs (AMD EPYC).", "r²SCAN+rVV10 single point on a slab, with a search for lower electronic states, 2 runs (80 to 84 atoms): 215 to 399 s each on 16 vCPUs (AMD EPYC, Intel Xeon).", "optB88-vdW single point on a slab, with a search for lower electronic states, 2 runs (80 to 84 atoms): 79 to 164 s each on 16 vCPUs (AMD EPYC, Intel Xeon).", "RPBE single point on a slab, with a search for lower electronic states, 2 runs (80 to 84 atoms): 51 to 106 s each on 16 vCPUs (AMD EPYC, Intel Xeon).", "rev-vdW-DF2 force constants of an adsorbate by finite differences in the DFT code (84 atoms): 411 s on 16 vCPUs (AMD EPYC)."]}